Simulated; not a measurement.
{"material": "amorphous Al₅₅La₃₁Si₁₄ oxynitride with 16% N", "family": "silicate glasses and oxynitrides", "design": {"base": "Al", "second": "La", "second_percent": 31, "third": "Si", "third_percent": 14, "fourth": null, "fourth_percent": 0, "nitrogen": 16}, "nominal_atomic_percent": {"Al": 22.42, "La": 12.63, "N": 9.48, "O": 49.77, "Si": 5.71}, "method": "One cell of this glass, which learned potentials quenched from the melt and DFT then relaxed. One cell's values scatter about the glass's. Springs kept the hot anions from pairing. So fast a quench leaves more disorder than a real glass has, and the composition may really crystallise or unmix. VASP then calculated the cells in r²SCAN+rVV10 at one k-point, without spin. A cell counts as relaxed if no force is over 0.15 eV/Å. A learned potential proposes how the ions follow a strain or a field, and directions in which it slides are pinned. That can leave one cell's modulus a fifth too high. The moduli are Voigt's averages, an upper bound. Neighbours are counted within 1.32 times the cation's usual distance to its three nearest anions, and their means are over the cations. The mean bond length averages each kind of bond's median. The formation energy is from the elements' crystals and molecules, whose runs had their own cutoff and k-meshes, with no correction. The electrons' responses are plain r²SCAN's. The spectrum is of independent electrons on a finer mesh, with the empty bands raised by HSE06's shift. Tauc's line is fitted where α is 30,000 to 200,000 per cm, and no gap is given where it ends well below the cells' lowest transitions. The index is at 633 nm, from ε∞ in a finite field, with that spectrum's dispersion.", "check_against_measurements": {"summary": "Against measurements on dense films and bulk glasses of oxides and oxynitrides, this method's mean error, and its root-mean-square error in a change, were: density 1% low and 5% (45 cases); Young's modulus 18% low and 21% (29 cases); index 1% high and 3% (34 cases); dielectric constant κ 3% low and 37% (76 cases); Tauc gap 13% low and 23% (31 cases, and 1 with no value). Over amorphous materials of all sorts, they were 1% high and 2% for 50 bond lengths, and 1% high and 13% for 53 coordination numbers. No formation energy or thermal conductivity was compared.", "properties": {"density": {"bar": "met", "least_change_taken_as_resolved": "12%"}, "Young's modulus": {"bar": "missed, with an error in a change of 21% (23% among films), against a bar of 11% and 64% for predicting no change", "least_change_taken_as_resolved": "26%"}, "refractive index": {"bar": "missed, with an error in a change of 4.1% among films, against a bar of 3.5% and 19% for predicting no change", "least_change_taken_as_resolved": "7%"}, "dielectric constant κ": {"bar": "missed, with an error in a change of 37% (45% among films), against a bar of 15% and 90% for predicting no change", "least_change_taken_as_resolved": "57%"}, "Tauc gap": {"bar": "missed, with an error in a change of 23%, against a bar of 9% and 39% for predicting no change", "least_change_taken_as_resolved": "26%"}, "mean bond length": {"bar": "missed, with an error in a change of 2.7% among films, against a bar of 2% and 22% for predicting no change", "least_change_taken_as_resolved": "4%"}, "mean coordination number": {"bar": "missed, with an error in a change of 13% (15% among films), against a bar of 10% and 69% for predicting no change", "least_change_taken_as_resolved": "17%"}}}, "atoms_in_the_cell": {"Al": 23, "La": 13, "N": 10, "O": 51, "Si": 6}, "density_g_per_cm3": 4.483, "youngs_modulus_gpa": 118.608, "mean_coordination": 5.167, "mean_bond_length_angstrom": 2.112, "formation_energy_ev_per_atom": -3.065, "static_dielectric_constant": 16.388, "refractive_index": 1.9, "tauc_gap_ev": 4.807, "bulk_modulus_gpa": 101.483, "shear_modulus_gpa": 45.436, "electronic_dielectric_constant": 3.526, "hse06_gap_between_levels_at_gamma_ev": 4.472, "failures": [], "structure_from_the_learned_potential": {"cubic_cell_side_angstrom": 10.961, "positions_angstrom": {"Al": [[0.431, 6.781, 3.51], [1.582, 7.998, 0.938], [5.622, 0.079, 8.556], [8.986, 10.137, 1.02], [4.182, 8.759, 7.517], [1.388, 4.459, 8.301], [10.904, 9.014, 9.237], [1.224, 2.284, 6.385], [6.928, 2.314, 3.793], [9.457, 1.809, 5.274], [3.126, 5.592, 2.072], [8.067, 9.844, 9.241], [0.883, 3.567, 3.635], [5.646, 9.128, 4.474], [2.97, 6.405, 7.169], [3.439, 10.276, 2.48], [3.515, 6.268, 10.006], [2.688, 7.98, 4.499], [1.37, 10.353, 7.307], [9.582, 3.612, 7.79], [9.259, 2.271, 2.214], [8.401, 10.494, 3.814], [7.389, 8.822, 6.406]], "La": [[6.563, 5.472, 7.334], [4.104, 4.312, 4.61], [0.064, 5.11, 0.313], [5.81, 1.019, 1.211], [0.577, 10.532, 3.586], [10.279, 7.125, 6.574], [3.82, 0.899, 4.976], [2.834, 10.508, 10.149], [5.885, 8.312, 0.492], [8.746, 4.805, 4.348], [6.913, 4.848, 0.729], [10.662, 1.565, 10.252], [4.181, 3.236, 9.316]], "N": [[7.159, 0.442, 9.478], [2.781, 1.071, 2.583], [2.099, 3.933, 2.169], [7.187, 7.097, 2.502], [9.317, 9.334, 2.619], [7.496, 9.062, 4.522], [7.639, 2.369, 5.487], [6.467, 2.941, 8.121], [4.926, 5.45, 2.341], [10.274, 2.535, 3.744]], "O": [[7.852, 5.572, 9.245], [9.6, 9.9, 10.243], [3.525, 7.34, 8.598], [4.163, 2.745, 0.743], [8.333, 9.678, 7.552], [4.426, 1.012, 9.462], [2.029, 2.907, 7.81], [7.895, 7.184, 6.647], [5.094, 5.548, 10.149], [7.74, 0.95, 2.987], [8.978, 6.317, 0.354], [0.443, 6.976, 1.759], [2.444, 6.5, 3.486], [9.6, 0.093, 4.949], [3.069, 10.125, 7.587], [6.866, 2.742, 10.753], [9.989, 7.371, 9.072], [5.837, 0.577, 6.846], [5.148, 9.382, 8.954], [0.782, 10.878, 8.922], [9.005, 4.811, 6.69], [9.761, 0.753, 1.313], [4.403, 10.015, 0.957], [5.563, 8.923, 6.292], [9.49, 7.055, 4.019], [10.781, 4.171, 8.971], [6.285, 5.562, 4.679], [5.122, 10.481, 3.488], [2.357, 4.985, 9.662], [1.827, 1.913, 0.124], [3.221, 7.776, 6.151], [4.161, 5.186, 6.912], [7.237, 10.004, 0.897], [2.937, 6.794, 0.669], [1.251, 8.514, 10.285], [10.435, 2.476, 6.648], [5.246, 2.354, 3.485], [0.397, 8.913, 7.478], [7.772, 3.414, 2.635], [0.149, 5.133, 4.051], [4.832, 7.72, 3.827], [1.348, 5.761, 7.146], [9.863, 3.342, 0.896], [8.898, 2.469, 8.937], [4.94, 2.759, 6.033], [1.96, 9.472, 1.743], [2.864, 9.702, 4.136], [1.385, 0.565, 5.99], [7.604, 8.16, 9.828], [0.85, 8.113, 4.608], [1.982, 3.029, 4.975]], "Si": [[7.352, 2.11, 9.315], [8.375, 8.049, 3.309], [5.83, 6.463, 3.34], [8.63, 6.862, 9.823], [2.716, 2.401, 1.479], [6.338, 2.143, 6.628]]}}, "structure_relaxed_by_dft": {"cubic_cell_side_angstrom": 10.957, "positions_angstrom": {"Al": [[0.435, 6.78, 3.503], [1.584, 8.005, 0.929], [5.622, 0.065, 8.544], [8.981, 10.128, 1.016], [4.176, 8.752, 7.512], [1.389, 4.446, 8.307], [10.911, 9.014, 9.228], [1.223, 2.286, 6.382], [6.927, 2.323, 3.795], [9.457, 1.805, 5.282], [3.124, 5.594, 2.063], [8.076, 9.837, 9.226], [0.878, 3.566, 3.632], [5.642, 9.123, 4.467], [2.954, 6.407, 7.171], [3.434, 10.278, 2.48], [3.513, 6.269, 10.001], [2.695, 7.974, 4.495], [1.376, 10.356, 7.294], [9.583, 3.612, 7.798], [9.262, 2.278, 2.218], [8.392, 10.49, 3.81], [7.385, 8.819, 6.396]], "La": [[6.551, 5.485, 7.347], [4.093, 4.311, 4.614], [0.087, 5.099, 0.324], [5.807, 1.024, 1.23], [0.574, 10.541, 3.576], [10.27, 7.137, 6.574], [3.828, 0.891, 4.983], [2.819, 10.535, 10.142], [5.863, 8.312, 0.463], [8.73, 4.822, 4.367], [6.901, 4.858, 0.731], [10.644, 1.569, 10.242], [4.18, 3.231, 9.292]], "N": [[7.162, 0.438, 9.465], [2.762, 1.076, 2.609], [2.092, 3.937, 2.161], [7.19, 7.071, 2.51], [9.314, 9.33, 2.617], [7.493, 9.05, 4.513], [7.638, 2.379, 5.49], [6.45, 2.943, 8.123], [4.926, 5.449, 2.333], [10.283, 2.515, 3.751]], "O": [[7.867, 5.565, 9.237], [9.606, 9.888, 10.242], [3.518, 7.341, 8.599], [4.155, 2.728, 0.738], [8.359, 9.652, 7.539], [4.429, 1.013, 9.43], [2.036, 2.894, 7.812], [7.889, 7.175, 6.621], [5.101, 5.561, 10.141], [7.736, 0.957, 2.987], [8.98, 6.308, 0.368], [0.452, 6.977, 1.752], [2.444, 6.494, 3.486], [9.588, 0.089, 4.952], [3.079, 10.136, 7.568], [6.856, 2.742, 10.755], [10.007, 7.368, 9.081], [5.853, 0.571, 6.834], [5.149, 9.364, 8.953], [0.779, 10.883, 8.91], [9.01, 4.809, 6.695], [9.736, 0.761, 1.301], [4.393, 10.02, 0.951], [5.559, 8.921, 6.288], [9.498, 7.055, 4.018], [10.784, 4.147, 8.988], [6.266, 5.554, 4.692], [5.119, 10.476, 3.476], [2.351, 4.986, 9.671], [1.815, 1.887, 0.136], [3.219, 7.773, 6.152], [4.148, 5.176, 6.943], [7.23, 9.984, 0.897], [2.947, 6.809, 0.664], [1.268, 8.526, 10.273], [10.433, 2.474, 6.657], [5.244, 2.358, 3.492], [0.409, 8.913, 7.474], [7.775, 3.423, 2.638], [0.14, 5.132, 4.036], [4.823, 7.714, 3.834], [1.333, 5.753, 7.153], [9.871, 3.343, 0.906], [8.887, 2.468, 8.929], [4.927, 2.752, 6.04], [1.958, 9.475, 1.742], [2.866, 9.695, 4.133], [1.387, 0.57, 5.97], [7.613, 8.152, 9.818], [0.852, 8.114, 4.6], [1.977, 3.048, 4.979]], "Si": [[7.341, 2.107, 9.313], [8.375, 8.043, 3.301], [5.825, 6.455, 3.341], [8.643, 6.855, 9.828], [2.708, 2.395, 1.489], [6.337, 2.147, 6.625]]}}, "run_times": ["melt and quench on the learned potential PET-MAD-S 1.6 (with VASP's single points, to correct its pressure), 6 runs (98 to 103 atoms): 6,099 to 7,184 s each on 4 vCPUs (AMD EPYC).", "r²SCAN+rVV10 relaxation in VASP, 6 runs (98 to 103 atoms): 336 to 1,389 s each on 16 vCPUs (AMD EPYC, Intel Xeon).", "r²SCAN response to a field in VASP, 4 runs (98 to 103 atoms): 889 to 2,263 s each on 16 vCPUs (AMD EPYC, Intel Xeon).", "r²SCAN response to a field in VASP (again, by damped steps, as the Born charges had missed their sum rule) (103 atoms): 2,690 s on 16 vCPUs (AMD EPYC).", "r²SCAN+rVV10 force constants in VASP, 4 runs (98 to 103 atoms): 784 to 1,348 s each on 16 vCPUs (AMD EPYC, Intel Xeon).", "r²SCAN+rVV10 elastic constants in VASP, 6 runs (98 to 103 atoms): 1,404 to 2,096 s each on 16 vCPUs (AMD EPYC, Intel Xeon).", "HSE06 levels in VASP, 4 runs (98 to 103 atoms): 210 to 270 s each on 16 vCPUs (AMD EPYC, Intel Xeon).", "r²SCAN optical spectrum in VASP, 4 runs (98 to 103 atoms): 673 to 904 s each on 16 vCPUs (AMD EPYC, Intel Xeon)."]}